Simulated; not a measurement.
{"formula": "La8Ru2Zn", "space_group": "C2/m", "property": "plasma frequency and Fermi velocity", "method": {"name": "r²SCAN", "program": "The DFT code and BoltzTraP2 26.3.1", "known_error": "In our tests on 28 metals, its plasma frequencies missed the measured ones by 13% in the median and were mostly too high, most of all in the magnets Fe and FeSn, at 1.7 and 2.6 times the measured."}, "notes": ["BoltzTraP2 interpolated the bands from 3614 irreducible k-points. The sums over the Fermi surface are at 300 K, without spin–orbit coupling. The plasma frequency is Drude's, unscreened. All electrons are taken to have one mean free path λ, which isn't calculated. Correlations that make electrons heavier are left out.", "These are the figures of the magnetic order that is given, and can change much with that order."], "caution": "The crystal's structure or ground state is in some doubt; see the notes after the results.", "values": {"plasma_frequency_eV": 1.9, "rms_fermi_velocity_1e5_m_per_s": 2.18, "resistivity_times_mean_free_path_1e-16_ohm_m2": 32.9, "lowest_plasma_frequency_eV": 1.74, "highest_plasma_frequency_eV": 2.09, "resistivity_times_mean_free_path_along_best_axis_1e-16_ohm_m2": 28.5, "resistivity_times_mean_free_path_along_worst_axis_1e-16_ohm_m2": 36.8, "spin_polarisation_of_current_percent": 7}, "structure": {"cell": {"a": 12.793, "b": 8.731, "c": 7.009, "beta": 109.47}, "sites": [["La", "4i", 0.1187, 0, 0.7035], ["La", "4i", 0.3299, 0, 0.197], ["La", "8j", 0.1184, 0.2982, 0.2826], ["Ru", "4i", 0.1678, 0, 0.3432], ["Zn", "2a", 0, 0, 0]], "relaxed_in": "r²SCAN", "starting_structure": "a calculated one from the Alexandria database"}, "ground_state": {"method": "r²SCAN", "program": "dft", "energy_above_hull_meV_per_atom": 92, "magnetic_order": "ferromagnetic", "kind_of_order_is_decided_in_this_method": false}, "notes_on_the_results": {"notes": ["The plasma frequency is 2.09 eV along c, 1.85 normal to the bc plane and 1.74 along b, with a root mean square of 1.90.", "The resistivity times λ is 28.5 × 10⁻¹⁶ Ω m² at 10° from c, 34.4 at 10° from the normal to the bc plane and 36.8 along b, with a harmonic mean of 32.9.", "The mean plasma frequency is 1.39 eV for the majority spin and 1.30 eV for the minority spin, which add in squares. In these sums the two spins have 0.41 and 0.57 states per eV and atom, with root-mean-square velocities of 2.47 and 1.94 × 10⁵ m/s. With one relaxation time, the current's spin polarisation is 7%, in favour of the majority spin.", "The remaining notes are on the crystal's structure and ground state.", "The magnetic order is undecided, since the lowest states are too close to rank with confidence. DFT often gives a metal weak moments that the real one lacks, so this one's may not be real."]}, "run_times": {"this_property": ["r²SCAN single point with band energies, 14 runs (11 atoms, 252 k-points, spin-polarised): from 71 s (bands at 60 k-points) to 5.4 min (bands at 723 k-points) on 16 vCPUs, summing to 34 min.", "BoltzTraP2, band interpolation and Boltzmann transport, 4 runs (11 atoms): from 4 s (16 bands, 60 irreducible k-points) to 11 s (17 bands, 1,208 irreducible k-points) on 4 vCPUs (AMD EPYC), summing to 23 s.", "BoltzTraP2, band interpolation and Boltzmann transport (11 atoms, 17 bands, 3,614 irreducible k-points): 55 s on 32 vCPUs (AMD EPYC).", "Together these used 9.6 vCPU-hours."]}}